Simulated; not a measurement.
{"material": "amorphous SiO₂/largely crystalline HfO₂ with an oxide layer of 50% Ce and 50% In", "family": "dipole layers between amorphous silica and largely crystalline hafnia", "design": {"dopant": "Ce", "codopant": "In", "share": 50}, "added_cations_1e14_per_cm2": {"Ce": 3.63, "In": 3.63}, "method": "Learned potentials made this structure. NEP89 quenched the two films, and PET-MAD relaxed them, and then, with every mass set to 25 u, melted the middle of the stack at 5000 K, held it at 3200 K for 4.5 ps, cooled it to 1400 K in 9 ps and then to 100 K, and relaxed it. r²SCAN at 500 eV (PAW, Γ point, dipole correction) then relaxed it for up to 12 steps, towards 0.12 eV/Å. Atoms tagged 0 stayed where the potentials put them, and those tagged 2 moved as one body. The undoped stacks' and crystalline oxides' values were calculated beforehand in the DFT code, with the same PAW files. A threshold shift is the vacuum step of a blank, which is the same stack with a layer of HfO₂, less this stack's.", "check_against_measurements": "This method missed its check: for six elements, differences between mean shifts were 0.32 V off, where 0.25 was allowed and predicting no change gives 0.44. That supports a large change's direction, and not its size. The other quantities are unchecked. No measured shift was compared for Ce. No measured shift was compared for In.", "limits": "There is no silicon channel, gate metal or fixed charge, and the layer was put at the interface by hand. The potentials have no explicit long-range electrostatics. PET-MAD's energies favour large dipoles more than r²SCAN's do, so it probably exaggerates differences between layers. The slab's free faces can set its gap. The melt's height is fixed by an assumed volume for each oxide, which the added thickness mostly repeats.", "note": "This is one small glass. Its step scatters from glass to glass by 0.6 to 1.2 V, depending on the layer, so only the mean of many is a prediction. A state's shares are as the DFT code divides it among the atoms, and another division would give other shares.", "zero_of_the_shifts": "The blank only adds HfO₂ to HfO₂, which should shift nothing, yet its vacuum step lies 0.26 ± 0.05 V from that of the stack with no layer, for an unknown cause. So the zero of these shifts is unsure by about that much, and those from the blank were mostly more negative than the measured ones.", "threshold_shift_of_all_cells_V": {"mean": -0.339, "standard_error": 0.061, "cells": 121, "mean_from_the_stack_with_no_layer": -0.083}, "r2SCAN": {"vacuum_step_hafnia_less_silica_eV": -0.978, "slab_gap_eV": 1.122, "highest_filled_state_shares": {"Si": 0.0, "O": 0.95, "Hf": 0.05, "Ce": 0.0, "In": 0.0}, "lowest_empty_state_shares": {"Si": 0.0, "O": 0.03, "Hf": 0.0, "Ce": 0.97, "In": 0.0}, "threshold_shift_V": -0.638, "largest_force_left_eV_per_angstrom": 0.106, "dopants": {"Ce": {"effective_coordination_number": 4.65, "oxygen_bond_angstrom": 2.204, "share_of_its_oxygens_on_Si": 0.3, "share_of_its_oxygens_on_Hf": 0.6}, "In": {"effective_coordination_number": 4.97, "oxygen_bond_angstrom": 2.116, "share_of_its_oxygens_on_Si": 0.35, "share_of_its_oxygens_on_Hf": 0.53}}, "Si_O_Si_bridges": 42, "oxygens_on_one_Si": 12, "O_O_bonds": 0}, "structure_from_the_learned_potentials": {"cell_angstrom": [10.5, 10.5, 29.0], "elements": "Si O Si O O O O O O Si O O O O Si Si O Si O Si O O O O Si O Si Si O O Si O O Si Si Si O O O Si O Si O O O Si Si Si Si O O O O O O O O O O O Si Si O O Si O O Si O O O O Hf O O O O O O O O O O O Hf Hf Hf O Hf O O O O O Hf Hf O O Hf O Hf O O O Hf O O O O Hf Hf O O Hf O O O O Hf Hf O O Hf Hf O O Hf O O Hf O O O Hf Hf O O O Hf O Hf O Hf O O O Ce O O O In O O O Ce In O O O O O O Ce In Ce In", "tags": "1110101011001010111000011000011000001001101011011110011011100010000111001111212221121112122211122121222212112221222121112112111221111221122122221111111111111111111111", "positions_angstrom": [[6.181, 8.639, 14.068], [10.406, 0.86, 10.235], [6.394, 9.524, 11.031], [9.895, 1.526, 6.234], [3.145, 3.862, 12.55], [2.95, 8.216, 5.511], [5.499, 8.524, 10.098], [3.954, 6.67, 8.936], [6.393, 3.049, 12.318], [9.882, 0.635, 11.766], [7.539, 0.433, 5.465], [5.524, 9.154, 5.436], [3.577, 6.572, 11.761], [8.316, 4.594, 7.877], [8.274, 4.936, 14.398], [4.426, 3.384, 8.759], [1.86, 2.539, 10.474], [7.251, 4.308, 9.08], [1.12, 7.563, 11.909], [0.412, 2.685, 6.776], [1.203, 8.597, 7.423], [1.874, 0.763, 8.401], [1.94, 2.366, 6.36], [7.47, 5.606, 13.051], [8.286, 5.55, 11.598], [10.326, 4.081, 6.212], [7.068, 9.426, 5.907], [8.041, 10.284, 8.506], [0.317, 2.795, 8.405], [5.735, 0.408, 11.385], [2.336, 7.187, 10.91], [9.375, 7.399, 7.457], [2.1, 6.208, 7.006], [9.219, 7.242, 5.839], [4.06, 9.236, 6.166], [2.875, 1.327, 7.211], [1.074, 7.891, 16.077], [3.12, 4.274, 8.431], [8.546, 5.795, 5.514], [7.79, 2.804, 11.514], [7.341, 8.748, 15.212], [1.636, 7.568, 6.233], [5.801, 1.792, 15.135], [5.764, 4.244, 8.406], [4.372, 3.139, 10.388], [3.14, 2.689, 11.422], [8.265, 1.59, 6.342], [4.19, 8.252, 9.197], [10.201, 8.079, 11.343], [0.351, 1.341, 12.804], [7.683, 9.87, 10.034], [0.289, 7.352, 5.306], [3.415, 0.221, 6.167], [9.128, 6.894, 11.57], [2.87, 8.548, 10.126], [9.588, 9.929, 8.17], [7.502, 2.941, 9.905], [6.682, 8.75, 12.49], [4.555, 3.105, 19.795], [7.849, 1.303, 7.921], [10.303, 8.498, 8.22], [2.657, 5.803, 8.48], [1.726, 6.114, 9.785], [7.112, 9.356, 7.539], [8.732, 4.411, 6.333], [4.313, 8.902, 7.717], [8.168, 8.371, 5.305], [0.982, 1.711, 9.409], [7.283, 5.094, 15.723], [10.418, 8.156, 9.758], [4.19, 2.051, 7.857], [7.878, 3.098, 5.84], [7.402, 2.608, 15.962], [9.491, 8.955, 17.509], [0.614, 6.128, 20.082], [7.786, 0.845, 19.903], [0.812, 4.313, 23.694], [6.198, 5.439, 18.055], [4.314, 4.314, 23.694], [0.813, 9.563, 23.694], [9.565, 1.904, 21.685], [4.329, 0.459, 20.077], [5.094, 9.829, 14.454], [7.814, 9.562, 23.694], [9.611, 1.65, 19.555], [7.726, 9.666, 16.912], [2.718, 1.737, 19.591], [4.315, 9.562, 23.694], [2.171, 7.094, 19.555], [6.064, 9.88, 21.874], [6.062, 1.906, 21.685], [9.565, 9.879, 21.874], [4.231, 4.308, 16.664], [2.493, 9.107, 13.64], [4.388, 0.622, 16.304], [2.563, 8.412, 23.265], [4.31, 7.122, 23.632], [5.009, 4.608, 14.294], [9.565, 3.162, 23.267], [6.846, 2.885, 17.934], [4.314, 5.747, 22.164], [7.816, 4.313, 23.695], [7.816, 7.121, 23.635], [4.315, 1.872, 23.641], [8.164, 4.615, 18.283], [2.563, 4.631, 21.876], [4.088, 6.057, 19.925], [9.773, 9.504, 11.983], [9.565, 4.626, 21.872], [6.064, 3.162, 23.268], [9.565, 8.411, 23.266], [3.234, 1.659, 14.954], [0.814, 7.12, 23.638], [4.315, 0.5, 22.169], [2.558, 7.158, 21.681], [8.352, 3.318, 14.309], [0.815, 1.872, 23.64], [2.34, 5.993, 17.942], [5.433, 5.811, 16.065], [9.478, 7.504, 19.263], [2.566, 1.91, 21.686], [3.887, 1.675, 17.854], [3.68, 4.452, 18.56], [2.564, 3.164, 23.269], [0.937, 0.847, 20.139], [0.953, 8.558, 19.025], [0.856, 9.66, 17.098], [6.065, 4.63, 21.876], [6.065, 7.155, 21.682], [5.862, 1.586, 19.276], [4.965, 7.468, 17.112], [9.483, 6.175, 17.825], [2.949, 9.748, 16.722], [7.815, 0.497, 22.167], [0.813, 5.749, 22.165], [7.585, 8.488, 18.828], [7.945, 6.08, 19.924], [7.814, 1.871, 23.636], [0.815, 0.499, 22.168], [2.641, 5.927, 15.043], [7.816, 5.746, 22.165], [9.567, 7.155, 21.683], [6.064, 8.412, 23.264], [2.565, 9.883, 21.877], [0.098, 1.043, 17.866], [9.169, 3.501, 19.511], [5.966, 7.238, 19.204], [8.907, 4.051, 11.68], [0.667, 0.268, 15.425], [9.638, 5.737, 14.6], [10.431, 2.087, 16.045], [9.171, 3.607, 16.812], [2.044, 3.439, 18.924], [8.434, 1.376, 11.9], [3.14, 8.021, 15.131], [1.936, 0.54, 13.721], [3.402, 1.331, 12.257], [5.392, 7.203, 14.302], [8.392, 0.917, 16.174], [6.049, 0.16, 17.589], [7.245, 5.483, 10.301], [1.18, 3.656, 15.592], [5.054, 5.211, 12.378], [3.099, 3.769, 14.819], [0.628, 5.726, 16.179], [5.343, 1.284, 13.154]]}, "structure_after_r2SCAN": {"cell_angstrom": [10.5, 10.5, 29.0], "elements": "Si O Si O O O O O O Si O O O O Si Si O Si O Si O O O O Si O Si Si O O Si O O Si Si Si O O O Si O Si O O O Si Si Si Si O O O O O O O O O O O Si Si O O Si O O Si O O O O Hf O O O O O O O O O O O Hf Hf Hf O Hf O O O O O Hf Hf O O Hf O Hf O O O Hf O O O O Hf Hf O O Hf O O O O Hf Hf O O Hf Hf O O Hf O O Hf O O O Hf Hf O O O Hf O Hf O Hf O O O Ce O O O In O O O Ce In O O O O O O Ce In Ce In", "tags": "1110101011001010111000011000011000001001101011011110011011100010000111001111212221121112122211122121222212112221222121112112111221111221122122221111111111111111111111", "positions_angstrom": [[6.287, 8.602, 13.97], [10.436, 0.849, 10.227], [6.423, 9.491, 10.981], [9.895, 1.526, 6.234], [3.191, 3.886, 12.497], [2.95, 8.216, 5.511], [5.527, 8.479, 10.066], [3.954, 6.67, 8.936], [6.429, 3.054, 12.24], [9.904, 0.644, 11.75], [7.539, 0.433, 5.465], [5.524, 9.154, 5.436], [3.586, 6.589, 11.769], [8.316, 4.594, 7.877], [8.377, 4.923, 14.305], [4.426, 3.384, 8.759], [1.859, 2.602, 10.434], [7.253, 4.293, 9.061], [1.116, 7.532, 11.916], [0.412, 2.685, 6.776], [1.203, 8.597, 7.423], [1.874, 0.763, 8.401], [1.94, 2.366, 6.36], [7.535, 5.584, 12.985], [8.342, 5.537, 11.538], [10.326, 4.081, 6.212], [7.068, 9.426, 5.907], [8.041, 10.284, 8.506], [0.317, 2.795, 8.405], [5.73, 0.361, 11.309], [2.341, 7.195, 10.912], [9.375, 7.399, 7.457], [2.1, 6.208, 7.006], [9.219, 7.242, 5.839], [4.06, 9.236, 6.166], [2.875, 1.327, 7.211], [1.182, 7.907, 15.834], [3.12, 4.274, 8.431], [8.546, 5.795, 5.514], [7.834, 2.801, 11.467], [7.469, 8.684, 15.083], [1.636, 7.568, 6.233], [5.908, 1.757, 14.989], [5.764, 4.244, 8.406], [4.403, 3.172, 10.375], [3.147, 2.728, 11.365], [8.265, 1.59, 6.342], [4.195, 8.25, 9.191], [10.218, 8.088, 11.333], [0.361, 1.396, 12.769], [7.719, 9.846, 10.024], [0.289, 7.352, 5.306], [3.415, 0.221, 6.167], [9.137, 6.901, 11.496], [2.882, 8.552, 10.126], [9.588, 9.929, 8.17], [7.529, 2.925, 9.862], [6.78, 8.717, 12.404], [4.653, 3.15, 19.585], [7.849, 1.303, 7.921], [10.303, 8.498, 8.22], [2.657, 5.803, 8.48], [1.736, 6.112, 9.792], [7.112, 9.356, 7.539], [8.732, 4.411, 6.333], [4.313, 8.902, 7.717], [8.168, 8.371, 5.305], [0.991, 1.72, 9.401], [7.405, 5.114, 15.634], [10.469, 8.177, 9.757], [4.19, 2.051, 7.857], [7.878, 3.098, 5.84], [7.49, 2.566, 15.831], [9.61, 8.995, 17.333], [0.72, 6.209, 19.835], [7.914, 0.902, 19.675], [0.92, 4.395, 23.461], [6.257, 5.451, 17.894], [4.421, 4.395, 23.461], [0.92, 9.644, 23.462], [9.672, 1.986, 21.452], [4.426, 0.513, 19.85], [5.205, 9.779, 14.363], [7.921, 9.643, 23.461], [9.72, 1.735, 19.316], [7.82, 9.661, 16.761], [2.794, 1.782, 19.354], [4.422, 9.643, 23.461], [2.285, 7.164, 19.342], [6.172, 9.961, 21.642], [6.169, 1.988, 21.452], [9.672, 9.96, 21.641], [4.323, 4.306, 16.51], [2.687, 9.151, 13.328], [4.489, 0.594, 16.162], [2.67, 8.493, 23.032], [4.418, 7.203, 23.399], [5.161, 4.569, 14.168], [9.672, 3.244, 23.034], [6.93, 2.924, 17.756], [4.422, 5.828, 21.931], [7.923, 4.394, 23.462], [7.924, 7.202, 23.402], [4.422, 1.954, 23.408], [8.259, 4.663, 18.056], [2.671, 4.713, 21.643], [4.196, 6.125, 19.726], [9.812, 9.513, 11.986], [9.672, 4.708, 21.639], [6.172, 3.243, 23.035], [9.672, 8.493, 23.033], [3.366, 1.623, 14.766], [0.921, 7.202, 23.406], [4.423, 0.581, 21.936], [2.665, 7.239, 21.448], [8.427, 3.307, 14.182], [0.922, 1.953, 23.407], [2.467, 6.064, 17.728], [5.525, 5.815, 15.921], [9.596, 7.546, 19.039], [2.673, 1.991, 21.454], [3.952, 1.712, 17.636], [3.781, 4.502, 18.396], [2.671, 3.245, 23.036], [1.024, 0.907, 19.919], [1.087, 8.618, 18.804], [0.975, 9.678, 16.896], [6.172, 4.711, 21.644], [6.172, 7.236, 21.45], [5.975, 1.639, 19.107], [5.109, 7.51, 16.927], [9.588, 6.217, 17.595], [3.055, 9.716, 16.526], [7.922, 0.578, 21.934], [0.921, 5.83, 21.932], [7.686, 8.53, 18.62], [8.048, 6.148, 19.695], [7.921, 1.952, 23.404], [0.923, 0.581, 21.935], [2.834, 5.923, 14.904], [7.924, 5.828, 21.932], [9.674, 7.236, 21.45], [6.171, 8.494, 23.032], [2.672, 9.965, 21.644], [0.296, 1.108, 17.645], [9.237, 3.578, 19.314], [6.073, 7.271, 19.024], [8.968, 4.043, 11.591], [0.76, 0.241, 15.215], [9.751, 5.707, 14.452], [10.521, 2.086, 15.794], [9.276, 3.581, 16.644], [2.132, 3.512, 18.745], [8.445, 1.362, 11.859], [3.225, 8.037, 14.856], [2.009, 0.532, 13.542], [3.431, 1.337, 12.111], [5.494, 7.163, 14.158], [8.517, 0.902, 16.037], [6.161, 0.192, 17.424], [7.245, 5.463, 10.286], [1.286, 3.664, 15.422], [5.117, 5.225, 12.285], [3.215, 3.737, 14.711], [0.772, 5.739, 16.017], [5.36, 1.289, 13.044]]}, "run_times": ["melt and quench of 2 cells with the learned potential PET-MAD, 64 runs (166 atoms): 2,064 to 6,425 s each on 4 vCPUs (AMD EPYC, Intel Xeon).", "r²SCAN relaxation, 127 runs (166 atoms): 439 to 4,465 s each on 16 vCPUs (AMD EPYC, Intel Xeon).", "HSE06 single point, 4 runs (166 atoms): 802 to 1,595 s each on 16 vCPUs (AMD EPYC, Intel Xeon).", "r²SCAN relaxation, with no result as it passed its time limit: 21,604 s on 16 vCPUs (AMD EPYC)."]}